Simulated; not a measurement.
{"formula": "SrAu2", "space_group": "Imma", "property": "surface energy and work function", "of": {"face": "(0 0 1)", "termination": "2 Au, with Sr at 1.05 Å beneath it as cut"}, "method": {"name": "r²SCAN on a slab", "program": "dft", "known_error": "In our r²SCAN tests, work functions were 0.2 eV too low on average and up to 0.7 (37 faces of 16 crystals), and five elements' mean surface energies within 21% of measurement; compounds' are untested."}, "notes": ["The surface stress is rough: in our test on one face of a metal, it went from 0.8 to 1.9 N/m with the mesh and the thickness.", "The cut breaks 22.3 Sr–Au (3.31 to 3.45 Å) and 11.1 Au–Au (2.77 Å) bonds per nm², for the two new faces together.", "The slab is bare and stoichiometric. A learned potential (PET-OMat) chose its cut and starting positions, from which r²SCAN relaxed it. A reconstruction may have been missed, and no other thickness was tried.", "The values leave out spin–orbit coupling."], "structure": {"cell": {"a": 4.761, "b": 7.549, "c": 8.247}, "sites": [["Sr", "4e", 0, 0.25, 0.0365], ["Au", "8h", 0, 0.0418, 0.6638]], "relaxed_in": "r²SCAN", "starting_structure": "a measured one from the Crystallography Open Database", "slab": {"atoms": 24, "thickness_A": 16.5, "surface_cell": {"a": 4.76, "b": 7.55, "gamma": 90.0}}}, "values": {"surface_energy_J_per_m2": 0.83, "work_function_eV": 4.1, "tensile_surface_stress_averaged_over_directions_N_per_m": 0.9, "outer_atoms_move_out_from_slab_middle_A": {"Au": -0.09}}, "ground_state": {"method": "r²SCAN", "program": "dft", "energy_above_hull_meV_per_atom": 0, "magnetic_order": "none"}, "notes_on_the_results": {"notes": ["Another cut of this face gives 0.89 J/m²."]}, "run_times": {"this_property": ["The learned potential PET-OMat, first guess at the structure, which DFT may not use (6 atoms): 12 s on 4 vCPUs (AMD EPYC).", "The learned potential PET-OMat, screening and relaxations of candidate slabs, 4 runs (at most 112 atoms): from 28 s (1 face) to 1.8 min (12 faces) on 16 vCPUs, summing to 3.4 min.", "r²SCAN relaxation in a fixed cell (18 atoms, 64 k-points, cell with vacuum, 4 steps): 2.2 min on 4 vCPUs (Intel Xeon Platinum 8259CL).", "r²SCAN relaxation in a fixed cell, 5 runs (cell with vacuum): from 29 s (24 atoms, 40 k-points, 4 steps) to 38 s (24 atoms, 36 k-points, 4 steps) on 16 vCPUs (AMD EPYC), summing to 2.7 min.", "r²SCAN single point, 3 runs: from 27 s (6 atoms, 12×12×12 k-mesh) to 99 s (18 atoms, 144 k-points, cell with vacuum) on 4 vCPUs, summing to 3.5 min.", "r²SCAN single point, 6 runs: from 20 s (6 atoms, 1,536 k-points) to 55 s (24 atoms, 96 k-points, cell with vacuum) on 16 vCPUs (AMD EPYC), summing to 3.8 min.", "Together these used 3.0 vCPU-hours.", "These runs were for 6 cuts of its faces together."]}}